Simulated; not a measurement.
{"series": "On surfaces of AlF₃, a metal atom takes 1 CF₃COO in exchange for the surface's halide", "what_changes": "the face or the site", "about": "These values are gathered from the members' own records, and the series may have further members that aren't given here. A pair of members is compared in the methods that have both. The methods disagree on it if two put it in opposite orders, each by more than any stated margin, and it's otherwise too close to tell if one is within that margin. Signs are counted likewise. A percentage is null where the mean size is within the margin. Agreement between methods doesn't show that they're right.", "quantities": [{"quantity": "the energy to take up the last ligand from its acid, in eV", "methods_and_checks": ["A model of a step in thermal atomic layer etching. Materials and reagents are varied systematically, so this pair needn't be a known or workable etch. Each value is the energy of its equation's right side less the left, so a large positive one is a very unfavourable step. What isn't in square brackets is a gas. Each gas is the one written molecule, though some would condense or form dimers, as those of Al and Ga do strongly. Plane-wave PAW DFT, with no zero-point terms. Learned potentials proposed the structures, r²SCAN+rVV10 converged them, and any other method is a single point on those. RPBE has no dispersion term, so can put a state that dispersion binds, as it does a large adsorbed molecule, far too high. This sort missed our check against the temperatures at which chlorosilanes and TiCl₄ begin to etch fluoride powders, which tests only an order. Over 17 cases, the energy of an atom's whole removal from one flat face in r²SCAN+rVV10 put 28 of 38 like pairs (74%) in the measured order, where the mark was 75% and chance gives 50%. Those cases rest on seven slabs, and no other ligand or sort of surface was tested. With two or more ligands on the atom, one search alone can miss a far lower form. "], "members": [{"member": "α-AlF₃(01-12) at its fivefold site", "note": "[surface] + CF₃COOH → [Al with 1 CF₃COO] + HF.", "r²SCAN+rVV10": -1.06, "HSE06-D3(BJ)": -1.0, "rev-vdW-DF2": -0.91, "RPBE": -0.36, "ωB97M-V": -1.07}, {"member": "α-AlF₃(01-12) at its sixfold site", "note": "[surface] + CF₃COOH → [Al with 1 CF₃COO] + HF.", "r²SCAN+rVV10": -1.06, "HSE06-D3(BJ)": -1.0, "rev-vdW-DF2": -0.91, "RPBE": -0.37, "ωB97M-V": -1.08}, {"member": "α-AlF₃(01-12) with one added AlF₃ unit", "note": "[surface] + CF₃COOH → [Al with 1 CF₃COO] + HF. With 1 CF₃COO, the Al atom has moved 4.6 Å from its site. By a learned potential, the surface with 1 CF₃COO on its Al atom and 1 F fewer is metastable by about 0.6 eV.", "r²SCAN+rVV10": -0.5, "HSE06-D3(BJ)": -0.5, "rev-vdW-DF2": -0.5, "RPBE": -0.12, "ωB97M-V": -0.56}], "agreement": {"margin": 0.03, "all methods but RPBE": {"on_each_member's_sign": {"agree": 3, "disagree": 0}, "on_each_pair's_order": {"agree": 2, "disagree": 0, "too_close_to_tell": 1}}, "all methods": {"on_each_member's_sign": {"agree": 3, "disagree": 0}, "on_each_pair's_order": {"agree": 2, "disagree": 0, "too_close_to_tell": 1}}, "HSE06-D3(BJ) against r²SCAN+rVV10": {"on_each_member's_sign": {"agree": 3, "disagree": 0}, "on_each_pair's_order": {"agree": 2, "disagree": 0, "too_close_to_tell": 1}, "mean_difference": 0.04, "mean_absolute_difference_as_percent_of_the_mean_size": 4.6, "mean_absolute_difference_in_changes_between_members_as_percent_of_their_mean_size": 10.7}, "rev-vdW-DF2 against r²SCAN+rVV10": {"on_each_member's_sign": {"agree": 3, "disagree": 0}, "on_each_pair's_order": {"agree": 2, "disagree": 0, "too_close_to_tell": 1}, "mean_difference": 0.1, "mean_absolute_difference_as_percent_of_the_mean_size": 11.5, "mean_absolute_difference_in_changes_between_members_as_percent_of_their_mean_size": 26.8}, "ωB97M-V against r²SCAN+rVV10": {"on_each_member's_sign": {"agree": 3, "disagree": 0}, "on_each_pair's_order": {"agree": 2, "disagree": 0, "too_close_to_tell": 1}, "mean_difference": -0.03, "mean_absolute_difference_as_percent_of_the_mean_size": 3.4, "mean_absolute_difference_in_changes_between_members_as_percent_of_their_mean_size": 8.9}, "RPBE against r²SCAN+rVV10": {"on_each_member's_sign": {"agree": 3, "disagree": 0}, "on_each_pair's_order": {"agree": 2, "disagree": 0, "too_close_to_tell": 1}, "mean_difference": 0.59, "mean_absolute_difference_as_percent_of_the_mean_size": 67.6, "mean_absolute_difference_in_changes_between_members_as_percent_of_their_mean_size": 57.1}}}, {"quantity": "the energy for the atom to leave with its ligands, in eV", "methods_and_checks": ["A model of a step in thermal atomic layer etching. Materials and reagents are varied systematically, so this pair needn't be a known or workable etch. Each value is the energy of its equation's right side less the left, so a large positive one is a very unfavourable step. What isn't in square brackets is a gas. Each gas is the one written molecule, though some would condense or form dimers, as those of Al and Ga do strongly. Plane-wave PAW DFT, with no zero-point terms. Learned potentials proposed the structures, r²SCAN+rVV10 converged them, and any other method is a single point on those. RPBE has no dispersion term, so can put a state that dispersion binds, as it does a large adsorbed molecule, far too high. This sort missed our check against the temperatures at which chlorosilanes and TiCl₄ begin to etch fluoride powders, which tests only an order. Over 17 cases, the energy of an atom's whole removal from one flat face in r²SCAN+rVV10 put 28 of 38 like pairs (74%) in the measured order, where the mark was 75% and chance gives 50%. Those cases rest on seven slabs, and no other ligand or sort of surface was tested. With two or more ligands on the atom, one search alone can miss a far lower form. "], "members": [{"member": "α-AlF₃(01-12) at its fivefold site", "note": "[Al with 1 CF₃COO] → [vacancy] + AlF₂(CF₃COO). In r²SCAN+rVV10 the vacancy can heal by 0.7 eV.", "r²SCAN+rVV10": 6.52, "HSE06-D3(BJ)": 6.0, "rev-vdW-DF2": 5.51, "RPBE": 3.53, "ωB97M-V": 6.33}, {"member": "α-AlF₃(01-12) at its sixfold site", "note": "[Al with 1 CF₃COO] → [vacancy] + AlF₂(CF₃COO). In r²SCAN+rVV10 the vacancy can heal by 0.8 eV.", "r²SCAN+rVV10": 6.59, "HSE06-D3(BJ)": 6.07, "rev-vdW-DF2": 5.57, "RPBE": 3.61, "ωB97M-V": 6.39}, {"member": "α-AlF₃(01-12) with one added AlF₃ unit", "note": "[Al with 1 CF₃COO] → [vacancy] + AlF₂(CF₃COO). With 1 CF₃COO, the Al atom has moved 4.6 Å from its site. By a learned potential, the surface with 1 CF₃COO on its Al atom and 1 F fewer is metastable by about 0.6 eV.", "r²SCAN+rVV10": 3.78, "HSE06-D3(BJ)": 3.46, "rev-vdW-DF2": 3.2, "RPBE": 1.86, "ωB97M-V": 3.67}], "agreement": {"margin": 0.03, "all methods but RPBE": {"on_each_member's_sign": {"agree": 3, "disagree": 0}, "on_each_pair's_order": {"agree": 3, "disagree": 0}}, "all methods": {"on_each_member's_sign": {"agree": 3, "disagree": 0}, "on_each_pair's_order": {"agree": 3, "disagree": 0}}, "HSE06-D3(BJ) against r²SCAN+rVV10": {"on_each_member's_sign": {"agree": 3, "disagree": 0}, "on_each_pair's_order": {"agree": 3, "disagree": 0}, "mean_difference": -0.453, "mean_absolute_difference_as_percent_of_the_mean_size": 8.1, "mean_absolute_difference_in_changes_between_members_as_percent_of_their_mean_size": 7.1}, "rev-vdW-DF2 against r²SCAN+rVV10": {"on_each_member's_sign": {"agree": 3, "disagree": 0}, "on_each_pair's_order": {"agree": 3, "disagree": 0}, "mean_difference": -0.87, "mean_absolute_difference_as_percent_of_the_mean_size": 15.5, "mean_absolute_difference_in_changes_between_members_as_percent_of_their_mean_size": 15.7}, "ωB97M-V against r²SCAN+rVV10": {"on_each_member's_sign": {"agree": 3, "disagree": 0}, "on_each_pair's_order": {"agree": 3, "disagree": 0}, "mean_difference": -0.167, "mean_absolute_difference_as_percent_of_the_mean_size": 3.0, "mean_absolute_difference_in_changes_between_members_as_percent_of_their_mean_size": 3.2}, "RPBE against r²SCAN+rVV10": {"on_each_member's_sign": {"agree": 3, "disagree": 0}, "on_each_pair's_order": {"agree": 3, "disagree": 0}, "mean_difference": -2.63, "mean_absolute_difference_as_percent_of_the_mean_size": 46.7, "mean_absolute_difference_in_changes_between_members_as_percent_of_their_mean_size": 38.1}}}, {"quantity": "the energy of the whole removal from this site, in eV", "methods_and_checks": ["A model of a step in thermal atomic layer etching. Materials and reagents are varied systematically, so this pair needn't be a known or workable etch. Each value is the energy of its equation's right side less the left, so a large positive one is a very unfavourable step. What isn't in square brackets is a gas. Each gas is the one written molecule, though some would condense or form dimers, as those of Al and Ga do strongly. Plane-wave PAW DFT, with no zero-point terms. Learned potentials proposed the structures, r²SCAN+rVV10 converged them, and any other method is a single point on those. RPBE has no dispersion term, so can put a state that dispersion binds, as it does a large adsorbed molecule, far too high. This sort missed our check against the temperatures at which chlorosilanes and TiCl₄ begin to etch fluoride powders, which tests only an order. Over 17 cases, the energy of an atom's whole removal from one flat face in r²SCAN+rVV10 put 28 of 38 like pairs (74%) in the measured order, where the mark was 75% and chance gives 50%. Those cases rest on seven slabs, and no other ligand or sort of surface was tested. With two or more ligands on the atom, one search alone can miss a far lower form. "], "members": [{"member": "α-AlF₃(01-12) at its fivefold site", "note": "[surface] + CF₃COOH → [vacancy] + AlF₂(CF₃COO) + HF. In r²SCAN+rVV10 the vacancy can heal by 0.7 eV.", "r²SCAN+rVV10": 5.46, "HSE06-D3(BJ)": 5.0, "rev-vdW-DF2": 4.6, "RPBE": 3.16, "ωB97M-V": 5.25}, {"member": "α-AlF₃(01-12) at its sixfold site", "note": "[surface] + CF₃COOH → [vacancy] + AlF₂(CF₃COO) + HF. In r²SCAN+rVV10 the vacancy can heal by 0.8 eV.", "r²SCAN+rVV10": 5.52, "HSE06-D3(BJ)": 5.07, "rev-vdW-DF2": 4.66, "RPBE": 3.24, "ωB97M-V": 5.31}, {"member": "α-AlF₃(01-12) with one added AlF₃ unit", "note": "[surface] + CF₃COOH → [vacancy] + AlF₂(CF₃COO) + HF.", "r²SCAN+rVV10": 3.28, "HSE06-D3(BJ)": 2.96, "rev-vdW-DF2": 2.7, "RPBE": 1.74, "ωB97M-V": 3.11}], "agreement": {"margin": 0.03, "all methods but RPBE": {"on_each_member's_sign": {"agree": 3, "disagree": 0}, "on_each_pair's_order": {"agree": 3, "disagree": 0}}, "all methods": {"on_each_member's_sign": {"agree": 3, "disagree": 0}, "on_each_pair's_order": {"agree": 3, "disagree": 0}}, "HSE06-D3(BJ) against r²SCAN+rVV10": {"on_each_member's_sign": {"agree": 3, "disagree": 0}, "on_each_pair's_order": {"agree": 3, "disagree": 0}, "mean_difference": -0.41, "mean_absolute_difference_as_percent_of_the_mean_size": 8.6, "mean_absolute_difference_in_changes_between_members_as_percent_of_their_mean_size": 6.3}, "rev-vdW-DF2 against r²SCAN+rVV10": {"on_each_member's_sign": {"agree": 3, "disagree": 0}, "on_each_pair's_order": {"agree": 3, "disagree": 0}, "mean_difference": -0.767, "mean_absolute_difference_as_percent_of_the_mean_size": 16.1, "mean_absolute_difference_in_changes_between_members_as_percent_of_their_mean_size": 12.5}, "ωB97M-V against r²SCAN+rVV10": {"on_each_member's_sign": {"agree": 3, "disagree": 0}, "on_each_pair's_order": {"agree": 3, "disagree": 0}, "mean_difference": -0.197, "mean_absolute_difference_as_percent_of_the_mean_size": 4.1, "mean_absolute_difference_in_changes_between_members_as_percent_of_their_mean_size": 1.8}, "RPBE against r²SCAN+rVV10": {"on_each_member's_sign": {"agree": 3, "disagree": 0}, "on_each_pair's_order": {"agree": 3, "disagree": 0}, "mean_difference": -2.04, "mean_absolute_difference_as_percent_of_the_mean_size": 42.9, "mean_absolute_difference_in_changes_between_members_as_percent_of_their_mean_size": 33.9}}}]}